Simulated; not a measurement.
{"series": "TiCl3* → TiCl2* + Cl*, on the clean faces of conductors", "what_changes": "the face", "about": "These values are gathered from the members' own records, and the series may have further members that aren't given here. A pair of members is compared in the methods that have both. The methods disagree on it if two put it in opposite orders, each by more than any stated margin, and it's otherwise too close to tell if one is within that margin. Signs are counted likewise. A percentage is null where the mean size is within the margin. Agreement between methods doesn't show that they're right.", "quantities": [{"quantity": "the reaction's energy, in eV", "methods_and_checks": ["Plane-wave PAW DFT. rev-vdW-DF2 made the structures and vibrations, from starts that learned potentials proposed, and r²SCAN+rVV10, optB88-vdW and RPBE are single points on those structures. optB88-vdW is close kin to rev-vdW-DF2, so their agreement shows little, and RPBE has no dispersion, so it binds large fragments too weakly. A star marks what is adsorbed. Each fragment is alone in its cell on a clean face, where a film that grows is crowded and rough. Energies are electronic, with no zero-point energy unless they say so. Against 9 binding energies of H, O and small molecules on Ru, Rh and Ir, derived from measurements, the mean absolute error was 0.33 eV (29% of the mean size) in rev-vdW-DF2, 0.49 (43%) in r²SCAN+rVV10, 0.33 (29%) in optB88-vdW and 0.29 (25%) in RPBE. In rev-vdW-DF2, all of them were too strong. RPBE's error is mostly that of NH₃ and two alkanes, which it binds too weakly or not at all. In rev-vdW-DF2, 7 differences between them of over 0.2 eV (0.61 on average) were 25% off, and 100% had the right sign. So rev-vdW-DF2 missed our pass mark (0.2 eV and 25%, with differences under 50% off and 85% right in sign). Trends between faces are barely tested. No measured case had a halogen, a precursor or a large ligand, or was on Mo or a compound. In all 26 whole reactions that were checked against tabulated enthalpies (of metal halides, carbonyls and RuO₄), all four methods put the way from the gaseous precursor to the film too far uphill, by a mean 1.6 to 1.9 eV a molecule (47% to 57% of the mean size). Their spread doesn't show this error, and how it's shared among the steps is unknown."], "members": [{"member": "Al₃Ti(110)", "note": "TiCl3* has a moment in r²SCAN+rVV10 that differs from rev-vdW-DF2's by over 2 μB, so that energy may include the slab's own magnetism.", "rev-vdW-DF2": 0.28, "r²SCAN+rVV10": 0.3, "optB88-vdW": 0.28, "RPBE": 0.18}, {"member": "C49-TiSi₂(021)", "note": "TiCl3* moves an atom of the slab by 1.33 Å, so it doesn't simply lie on the face as that was cut.", "rev-vdW-DF2": -0.18, "r²SCAN+rVV10": -0.18, "optB88-vdW": -0.02, "RPBE": -0.4}, {"member": "C54-TiSi₂(111)", "rev-vdW-DF2": 0.05, "r²SCAN+rVV10": 0.05, "optB88-vdW": 0.16, "RPBE": 0.17}, {"member": "C54-TiSi₂(131)", "rev-vdW-DF2": -0.17, "r²SCAN+rVV10": -0.11, "optB88-vdW": -0.17, "RPBE": -0.16}, {"member": "TiN(100)", "rev-vdW-DF2": 0.54, "r²SCAN+rVV10": 0.53, "optB88-vdW": 0.49, "RPBE": 0.41}, {"member": "TiSi(210)", "rev-vdW-DF2": 0.43, "r²SCAN+rVV10": 0.5, "optB88-vdW": 0.41, "RPBE": 0.28}, {"member": "Ti₅Si₃(0001)", "note": "TiCl3* has no spin in r²SCAN+rVV10, which would make the slab a stronger magnet. Its energy includes rev-vdW-DF2's change with spin less the clean slab's, of -0.03 eV. TiCl3* had the program's warning on its electronic state: changed order, unconfirmed state. TiCl2* has no spin in r²SCAN+rVV10, which would make the slab a stronger magnet. Its energy includes rev-vdW-DF2's change with spin less the clean slab's, of -0.05 eV. TiCl2* had the program's warning on its electronic state: unconfirmed state. Cl* has no spin in r²SCAN+rVV10, which would make the slab a stronger magnet. Its energy includes rev-vdW-DF2's change with spin less the clean slab's, of -0.03 eV. Cl* had the program's warning on its electronic state: unconfirmed state.", "rev-vdW-DF2": -0.57, "r²SCAN+rVV10": -0.56, "optB88-vdW": -0.53, "RPBE": -0.45}, {"member": "γ-TiAl(110)", "note": "TiCl3* has a moment, but r²SCAN+rVV10 would make the whole slab a magnet. So that method ran without spin, and its energy includes rev-vdW-DF2's change with spin, of -0.01 eV. TiCl3* has a moment in RPBE that differs from rev-vdW-DF2's by over 2 μB, so that energy may include the slab's own magnetism. TiCl2* has a moment, but r²SCAN+rVV10 would make the whole slab a magnet. So that method ran without spin, and its energy includes rev-vdW-DF2's change with spin, of -0.02 eV. TiCl2* has a moment in RPBE that differs from rev-vdW-DF2's by over 2 μB, so that energy may include the slab's own magnetism.", "rev-vdW-DF2": 0.34, "r²SCAN+rVV10": 0.39, "optB88-vdW": 0.33, "RPBE": 0.25}], "agreement": {"margin": 0.05, "all methods but RPBE": {"on_each_member's_sign": {"agree": 6, "disagree": 0, "too_close_to_tell": 2}, "on_each_pair's_order": {"agree": 25, "disagree": 1, "too_close_to_tell": 2}}, "all methods": {"on_each_member's_sign": {"agree": 6, "disagree": 0, "too_close_to_tell": 2}, "on_each_pair's_order": {"agree": 22, "disagree": 1, "too_close_to_tell": 5}}, "r²SCAN+rVV10 against rev-vdW-DF2": {"on_each_member's_sign": {"agree": 7, "disagree": 0, "too_close_to_tell": 1}, "on_each_pair's_order": {"agree": 26, "disagree": 0, "too_close_to_tell": 2}, "mean_difference": 0.025, "mean_absolute_difference_as_percent_of_the_mean_size": 8.6, "mean_absolute_difference_in_changes_between_members_as_percent_of_their_mean_size": 8.1}, "optB88-vdW against rev-vdW-DF2": {"on_each_member's_sign": {"agree": 6, "disagree": 0, "too_close_to_tell": 2}, "on_each_pair's_order": {"agree": 26, "disagree": 0, "too_close_to_tell": 2}, "mean_difference": 0.0287, "mean_absolute_difference_as_percent_of_the_mean_size": 15.2, "mean_absolute_difference_in_changes_between_members_as_percent_of_their_mean_size": 18.0}, "RPBE against rev-vdW-DF2": {"on_each_member's_sign": {"agree": 7, "disagree": 0, "too_close_to_tell": 1}, "on_each_pair's_order": {"agree": 24, "disagree": 0, "too_close_to_tell": 4}, "mean_difference": -0.055, "mean_absolute_difference_as_percent_of_the_mean_size": 36.7, "mean_absolute_difference_in_changes_between_members_as_percent_of_their_mean_size": 33.1}}}, {"quantity": "the barrier, as the rise from the reactants to the highest of them, the top and the products, in eV", "methods_and_checks": ["Plane-wave PAW DFT. rev-vdW-DF2 made the structures and vibrations, from starts that learned potentials proposed, and r²SCAN+rVV10, optB88-vdW and RPBE are single points on those structures. optB88-vdW is close kin to rev-vdW-DF2, so their agreement shows little, and RPBE has no dispersion, so it binds large fragments too weakly. A star marks what is adsorbed. Each fragment is alone in its cell on a clean face, where a film that grows is crowded and rough. Energies are electronic, with no zero-point energy unless they say so. Against 15 barriers of small molecules on Ru, Rh, Ir and NiAl, derived from measurements (three are those of functionals that match molecular beams, one of them RPBE), the mean absolute error was 0.41 eV (46% of the mean size) in rev-vdW-DF2, 0.50 (55%) in r²SCAN+rVV10, 0.35 (39%) in optB88-vdW and 0.16 (18%) in RPBE. On average rev-vdW-DF2 put the 7 from the gas 0.56 eV (77%) too low, the 5 splittings on the surface 0.29 eV (31%) too low and the 3 recombinations 0.28 eV (22%) too high. In rev-vdW-DF2, 29 differences between them of over 0.2 eV (0.87 on average) were 58% off, and 86% had the right sign. So rev-vdW-DF2 missed our pass mark (0.2 eV and 25%, with differences under 50% off and 85% right in sign). RPBE met it. Trends between faces are barely tested. No measured case had a halogen, a precursor or a large ligand, or was on Mo or a silicide. In all 26 whole reactions that were checked against tabulated enthalpies (of metal halides, carbonyls and RuO₄), all four methods put the way from the gaseous precursor to the film too far uphill, by a mean 1.6 to 1.9 eV a molecule (47% to 57% of the mean size). Their spread doesn't show this error, and how it's shared among the steps is unknown."], "members": [{"member": "Al₃Ti(110)", "note": "TiCl3* has a moment in r²SCAN+rVV10 that differs from rev-vdW-DF2's by over 2 μB, so that energy may include the slab's own magnetism. The top has a moment in r²SCAN+rVV10 that differs from rev-vdW-DF2's by over 2 μB, so that energy may include the slab's own magnetism.", "rev-vdW-DF2": 0.37, "r²SCAN+rVV10": 0.37, "optB88-vdW": 0.36, "RPBE": 0.3}, {"member": "C49-TiSi₂(021)", "note": "TiCl3* moves an atom of the slab by 1.33 Å, so it doesn't simply lie on the face as that was cut. The top moves an atom of the slab by 1.33 Å, so it doesn't simply lie on the face as that was cut.", "rev-vdW-DF2": 0.45, "r²SCAN+rVV10": 0.53, "optB88-vdW": 0.43, "RPBE": 0.09}, {"member": "C54-TiSi₂(111)", "note": "The saddle's mode hardly changes the reacting Ti–Cl distance, so it's mainly another motion, such as a turn, a slide or an approach to the slab. On a rigid slab the saddle has no imaginary mode, so its lowest one is left out of the rates. ", "rev-vdW-DF2": 0.23, "r²SCAN+rVV10": 0.26, "optB88-vdW": 0.32, "RPBE": 0.42}, {"member": "C54-TiSi₂(131)", "rev-vdW-DF2": 0.72, "r²SCAN+rVV10": 0.82, "optB88-vdW": 0.77, "RPBE": 0.88}, {"member": "TiN(100)", "rev-vdW-DF2": 0.9, "r²SCAN+rVV10": 0.97, "optB88-vdW": 0.87, "RPBE": 0.93}, {"member": "TiSi(210)", "rev-vdW-DF2": 0.63, "r²SCAN+rVV10": 0.67, "optB88-vdW": 0.64, "RPBE": 0.68}, {"member": "Ti₅Si₃(0001)", "note": "TiCl3* has no spin in r²SCAN+rVV10, which would make the slab a stronger magnet. Its energy includes rev-vdW-DF2's change with spin less the clean slab's, of -0.03 eV. TiCl3* had the program's warning on its electronic state: changed order, unconfirmed state. TiCl2* has no spin in r²SCAN+rVV10, which would make the slab a stronger magnet. Its energy includes rev-vdW-DF2's change with spin less the clean slab's, of -0.05 eV. TiCl2* had the program's warning on its electronic state: unconfirmed state. Cl* has no spin in r²SCAN+rVV10, which would make the slab a stronger magnet. Its energy includes rev-vdW-DF2's change with spin less the clean slab's, of -0.03 eV. Cl* had the program's warning on its electronic state: unconfirmed state. The top has no spin in r²SCAN+rVV10, which would make the slab a stronger magnet. Its energy includes rev-vdW-DF2's change with spin less the clean slab's, of -0.03 eV. The top had the program's warning on its electronic state: unconfirmed state.", "rev-vdW-DF2": 0.37, "r²SCAN+rVV10": 0.42, "optB88-vdW": 0.37, "RPBE": 0.43}, {"member": "γ-TiAl(110)", "note": "TiCl3* has a moment, but r²SCAN+rVV10 would make the whole slab a magnet. So that method ran without spin, and its energy includes rev-vdW-DF2's change with spin, of -0.01 eV. TiCl3* has a moment in RPBE that differs from rev-vdW-DF2's by over 2 μB, so that energy may include the slab's own magnetism. TiCl2* has a moment, but r²SCAN+rVV10 would make the whole slab a magnet. So that method ran without spin, and its energy includes rev-vdW-DF2's change with spin, of -0.02 eV. TiCl2* has a moment in RPBE that differs from rev-vdW-DF2's by over 2 μB, so that energy may include the slab's own magnetism. The top has a moment, but r²SCAN+rVV10 would make the whole slab a magnet. So that method ran without spin, and its energy includes rev-vdW-DF2's change with spin, of -0.05 eV. The top has a moment in RPBE that differs from rev-vdW-DF2's by over 2 μB, so that energy may include the slab's own magnetism.", "rev-vdW-DF2": 0.4, "r²SCAN+rVV10": 0.47, "optB88-vdW": 0.39, "RPBE": 0.34}], "agreement": {"margin": 0.05, "all methods but RPBE": {"on_each_member's_sign": {"agree": 8, "disagree": 0}, "on_each_pair's_order": {"agree": 22, "disagree": 0, "too_close_to_tell": 6}}, "all methods": {"on_each_member's_sign": {"agree": 8, "disagree": 0}, "on_each_pair's_order": {"agree": 17, "disagree": 6, "too_close_to_tell": 5}}, "r²SCAN+rVV10 against rev-vdW-DF2": {"on_each_member's_sign": {"agree": 8, "disagree": 0}, "on_each_pair's_order": {"agree": 24, "disagree": 0, "too_close_to_tell": 4}, "mean_difference": 0.055, "mean_absolute_difference_as_percent_of_the_mean_size": 10.8, "mean_absolute_difference_in_changes_between_members_as_percent_of_their_mean_size": 14.6}, "optB88-vdW against rev-vdW-DF2": {"on_each_member's_sign": {"agree": 8, "disagree": 0}, "on_each_pair's_order": {"agree": 22, "disagree": 0, "too_close_to_tell": 6}, "mean_difference": 0.01, "mean_absolute_difference_as_percent_of_the_mean_size": 5.4, "mean_absolute_difference_in_changes_between_members_as_percent_of_their_mean_size": 17.3}, "RPBE against rev-vdW-DF2": {"on_each_member's_sign": {"agree": 8, "disagree": 0}, "on_each_pair's_order": {"agree": 17, "disagree": 5, "too_close_to_tell": 6}, "mean_difference": 0.0, "mean_absolute_difference_as_percent_of_the_mean_size": 24.1, "mean_absolute_difference_in_changes_between_members_as_percent_of_their_mean_size": 74.0}}}]}